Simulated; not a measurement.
{"formula": "C18H12F4I2N2", "space_group": "P-1", "property": "refractive index and optical absorption", "method": {"name": "r²SCAN+rVV10 by independent particles, moved to HSE06's gap, without excitons, local fields, phonons or spin–orbit coupling", "program": "dft", "known_error": "In our tests on three crystals of molecules or rare-gas atoms the refractive index was 6 to 9% too high, partly because their relaxed cells are denser than the measured ones."}, "notes": ["Local fields, which are strong in a molecule or a molecular ion, would lower the index most along its bonds, and can halve the birefringence. If p, d or f levels of I form a band edge, spin–orbit coupling mixes them, which can brighten a weak or forbidden transition, though not one that parity forbids, and can shrink the spread between polarisations.", "The onsets rest on HSE06's gap, which is too narrow in such crystals, and leave out excitons, which lower a real edge and so take back much of that error, or reverse it. In our two tests, that gap lay 0.3 and 0.4 eV above the measured edge of absorption.", "Coordinates of k are in the reciprocal axes of the conventional cell.", "The remaining notes are on the crystal's structure and ground state.", "In a crystal of molecules, the gap in r²SCAN+rVV10 was typically 35 to 45% narrower than by G₀W₀ in our tests."], "values": {"refractive_index_at_long_wavelengths": 1.82, "electronic_permittivity": 3.31, "refractive_index_at_589_nm": 1.87, "refractive_index_at_589_nm_by_polarisation": {"at 43° from a": 1.57, "at 49° from c": 1.87, "at 47° from a": 2.13}, "birefringence_at_long_wavelengths": 0.492, "birefringence_at_589_nm": 0.552, "abbe_number": 23, "onset_of_direct_absorption_at_1_per_μm_eV": 4.51, "onset_above_band_gap_eV": 0.22, "onset_of_direct_absorption_at_10_per_μm_eV": 4.73, "direct_absorption_at_589_nm_per_μm": 0, "efficiency_of_an_ideal_solar_cell_0.5_μm_thick_by_direct_absorption_percent": 0.0}, "structure": {"cell": {"a": 4.995, "b": 9.393, "c": 10.37, "alpha": 64.88, "beta": 84.18, "gamma": 88.76}, "sites": [["C", "2i", 0.0198, 0.2216, 0.3772], ["C", "2i", 0.0063, 0.4626, 0.1875], ["C", "2i", 0.063, 0.0434, 0.8568], ["C", "2i", 0.1386, 0.8812, 0.0959], ["C", "2i", 0.2053, 0.9222, 0.9514], ["C", "2i", 0.2136, 0.4947, 0.7452], ["C", "2i", 0.2006, 0.7459, 0.5479], ["C", "2i", 0.3218, 0.6006, 0.6093], ["C", "2i", 0.4498, 0.444, 0.4701], ["H", "2i", 0.1211, 0.1102, 0.4227], ["H", "2i", 0.0948, 0.5428, 0.0818], ["H", "2i", 0.301, 0.3804, 0.799], ["H", "2i", 0.2763, 0.8324, 0.4423], ["H", "2i", 0.2952, 0.5027, 0.399], ["H", "2i", 0.3569, 0.3389, 0.5583], ["N", "2i", 0.1223, 0.3233, 0.2473], ["I", "2i", 0.4978, 0.8031, 0.874], ["F", "2i", 0.1128, 0.0873, 0.7153], ["F", "2i", 0.2746, 0.7694, 0.1944]], "relaxed_in": "r²SCAN+rVV10", "starting_structure": "a measured one from the Crystallography Open Database"}, "ground_state": {"method": "r²SCAN+rVV10", "program": "dft", "energy_above_hull_meV_per_atom": 343, "magnetic_order": "none"}, "notes_on_the_results": {"notes": ["Every transition is moved up by 0.86 eV, which makes the least direct gap 4.33 eV, as in HSE06. The band gap in HSE06 is 4.30 eV, and without phonons nothing is absorbed between the two.", "The transition across r²SCAN+rVV10's least direct gap, at the zone-boundary point k = (0.5, 0.5, 0.5), is forbidden or nearly so: its Kane energy 2|p|²/m is under 0.01 eV. The first transition at that point whose mean Kane energy is 1 eV or more lies 0.45 eV higher.", "Some polarisation reaches 1 per μm at 4.39 eV, and at 4.98 eV all of them do, a spread of 0.59 eV. The first polarisation lies at 32° from a and the last at 42° from b, 82° apart.", "Up to 11 eV, the mean ε₂, smoothed by 0.1 eV, has 5 peaks, of which the lowest in energy and the most prominent are 2.1 at 4.9 eV, 5.8 at 6.0 eV, 4.4 at 6.7 eV and 2.7 at 9.4 eV.", "Spin–orbit coupling, which is left out, narrows the band gap by 0.06 eV, but hardly changes the least direct one.", "The remaining notes are on the crystal's structure and ground state.", "Its volume ends 8% smaller than in the measured structure from which it began. The calculation leaves out thermal and zero-point expansion."]}, "run_times": {"this_property": ["HSE06 single point with band energies (38 atoms, 16 k-points, bands at 4 k-points): 92 s on 16 vCPUs (Intel Xeon).", "r²SCAN+rVV10 single point with independent-particle optics (38 atoms, 48 k-points, 179 bands, k·p interpolation between the k-points): 66 s on 16 vCPUs (Intel Xeon).", "r²SCAN+rVV10 single point with independent-particle optics (38 atoms, 48 k-points, 1 k-point for the optics, 56 empty bands): 41 s on 16 vCPUs (Intel Xeon).", "Together these used 53 vCPU-minutes."]}}